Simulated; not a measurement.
{"formula": "Ta4BC", "space_group": "P2/m", "property": "Bader charges", "method": {"name": "r²SCAN, with Bader's analysis of the density", "program": "our DFT code", "known_error": "In our tests on over 100 crystals, our DFT code's and VASP's mean charges of an element differed by 0.01 e in the median, and by about 0.3 e at most, in perchlorates, where our DFT code's match a calculation with all the electrons."}, "notes": ["Sites are numbered by element in the order of the structure's list, and are given only where an element's atoms differ by 0.05 e or more.", "A Bader charge is not an oxidation state: in a salt it's usually smaller, and in an alloy it also counts how the atoms share the space.", "Our own script averages the atoms' charges, and gives any maximum of the density on a bond between two like atoms of a non-metal or metalloid to those atoms.", "Electrons between the atoms, as in an electride, count as an atom's unless the density has a maximum there.", "The values leave out spin–orbit coupling."], "values": {"mean_charges_e": {"Ta": 0.93, "B": -1.76, "C": -1.98}, "charges_of_unlike_sites_e": {"Ta1": 0.98, "Ta2": 0.88}, "mean_basin_volumes_Å3": {"Ta": 15.5, "B": 11.6, "C": 11.3}}, "structure": {"cell": {"a": 4.992, "b": 3.125, "c": 5.449, "beta": 90.92}, "sites": [["Ta", "2m", 0.2533, 0, 0.3396], ["Ta", "2n", 0.2592, 0.5, 0.8343], ["B", "1a", 0, 0, 0], ["C", "1f", 0, 0.5, 0.5]], "relaxed_in": "r²SCAN", "starting_structure": "a calculated one from the Alexandria database"}, "ground_state": {"method": "r²SCAN", "program": "our DFT code", "energy_above_hull_meV_per_atom": 85, "magnetic_order": "none"}, "run_times": {"this_property": ["Our DFT code, r²SCAN single point with Bader charges (6 atoms, 1,000 k-points): 63 s on 4 vCPUs (Intel Xeon)."]}}